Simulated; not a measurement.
{"formula": "ScAlGe", "space_group": "Cmcm", "property": "electron–phonon coupling and superconductivity", "method": {"name": "Harmonic phonons and their coupling to the electrons by linear response in r²SCAN, without spin–orbit coupling, and then the isotropic Eliashberg equations, with an assumed μ* of 0.13, the conventional value (arXiv:cond-mat/9604124), which we take at the phonons' root mean square energy", "program": "dft", "known_error": "In our tests on 39 superconductors it gave 0.3 to 5.5 times the measured transition temperature, and typically 1.3 times, on 20 its λ was typically 1.5 times the value inferred from experiment, and a few metals that hardly superconduct, or don't, got transitions of up to 12 K."}, "notes": ["The mesh of phonons stands for a supercell 11 Å wide. The electrons' smearing of 0.4 eV, with which the phonons were calculated, can hide a weak charge-density wave. For the sums over the Fermi surface, the phonons and their coupling were interpolated onto a much denser mesh.", "The anisotropic transition temperature is from equations that let the gap vary over the Fermi surface, and follow the density of states away from the Fermi level.", "A transition temperature of zero means that none was found down to 0.1 K."], "structure": {"cell": {"a": 3.916, "b": 9.935, "c": 5.513}, "sites": [["Sc", "4c", 0, 0.3126, 0.25], ["Al", "4a", 0, 0, 0], ["Ge", "4c", 0, 0.6154, 0.25]], "relaxed_in": "r²SCAN", "starting_structure": "a calculated one from the Materials Project"}, "values": {"electron_phonon_coupling_lambda": 0.33, "lambda_by_the_element_that_moves": {"Sc": 0.12, "Al": 0.08, "Ge": 0.13}, "three_lowest_branches_share_of_lambda_percent": 27, "most_strongly_coupled_share_of_the_zone_that_gives_half_of_lambda_percent": 38, "superconducting_temperature_K": 0.0, "superconducting_temperature_at_other_mu_star_K": {"0.10": 0.28, "0.16": 0}, "superconducting_temperature_anisotropic_K": 0.11, "sommerfeld_coefficient_with_phonon_enhancement_mJ_per_K2_per_mol_of_formula_units": 3.0, "states_of_both_spins_at_fermi_level_per_eV_per_atom": 0.32, "plasma_energy_eV": 4.1, "root_mean_square_fermi_speed_1e6_m_per_s": 0.59, "coupling_weighted_logarithmic_mean_phonon_energy_meV": 21, "coupling_weighted_root_mean_square_phonon_energy_meV": 24, "lambda_times_mean_square_phonon_energy_meV2": 190, "phonon_energy_below_which_half_of_lambda_lies_meV": 23, "highest_phonon_energy_meV": 46}, "ground_state": {"method": "r²SCAN", "program": "dft", "energy_above_hull_meV_per_atom": 0, "magnetic_order": "none"}, "notes_on_the_results": {"notes": ["With an eighth of the points on the mesh for the Fermi surface, λ comes out 9% lower. That is usually mostly the coarser mesh's own error, and no error bar. The full mesh's density of states is within 3% of the converged one. The phonons' own mesh wasn't refined. At q = (0, 0, 0.5), q = (0, 1, 0.5) and q = (0.5, 0.5, 0) in the reciprocal axes of the cell that is given, where a distortion would double the primitive cell, the phonons are merely interpolated, so an instability there could be missed."]}, "run_times": {"this_property": ["r²SCAN single point, 2 runs (6 atoms): 7 s (80 k-points) and 16 s (900 k-points) on 4 vCPUs (AMD EPYC).", "r²SCAN relaxation (6 atoms, 384 k-points, 3 steps): 14 s on 4 vCPUs (AMD EPYC).", "r²SCAN DFPT electron–phonon coupling with its ground state, Boltzmann resistivity and Eliashberg equations (6 atoms, 324 k-points, 12-point q-mesh, 6,144-point fine k- and q-mesh): 24 min on 60 vCPUs (Intel Xeon).", "Together these used 24 vCPU-hours."]}}